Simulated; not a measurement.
{"molecule": "IrCl(PF3)", "what": "How chloro(trifluorophosphine)iridium ionises, takes up an electron and breaks into ions, in the gas", "formula": "ClF3IrP", "ligands": {"PF3": "trifluorophosphine"}, "about": "Each species is calculated as one molecule in vacuum, in its lowest form found. Molecules are chosen to fill series, and some have never been made.", "series": ["The ions of MCl(PF3), in the gas", "The ions of Ir(PF3)X, in the gas", "The ions of IrCl(PF3)ₙ, in the gas", "Ions by the loss of Cl from MCl(PF3), in the gas", "Ions by the loss of X from Ir(PF3)X, in the gas", "Ions by the loss of Cl from IrCl(PF3)ₙ, in the gas", "Ions by the loss of PF3 from MCl(PF3), in the gas", "Ions by the loss of PF3 from Ir(PF3)X, in the gas"], "method": {"program": "PySCF 2.15.1, with density fitting. Our own code converges most of its orbitals, by direct minimisation, moves the atoms, and does some of its sums in a faster order.", "structures": "Relaxed in ωB97X-D3(BJ) and def2-TZVP (def2-SVP on C and H past 12 atoms), with core potentials beyond Kr, and with diffuse s and p functions for an anion. Differences of its forces gave the harmonic vibrations. Hirshfeld's charges and spins rest on spherical, spin-restricted Hartree–Fock atoms in their ground configurations, with fractional fillings.", "search": "A neutral's shapes, conformers and spins were searched with the learned potential OrbMol-v2, and then with DFT. Each ion was relaxed in its likely spins, first in def2-SVP, from the neutral's structure, from forms that the potential proposed and, with up to 8 atoms, from stretched and bent ones. It's the lowest form that any start reached, even if its bonds changed. Other isomers weren't searched for, and may lie lower.", "energies": "Differences of single points on those structures, with all electrons and scalar relativity (X2C), in x2c-TZVPPall with diffuse s, p and d functions (on H, x2c-TZVPall with a diffuse s). Each electronic state is the lowest found in ωB97X-D3(BJ), and the other methods start from it. Open shells are unrestricted, and so is a singlet where that was found to lower it. The main method is ωB97M-V, whose VV10 term is added after convergence, and B2GP-PLYP is a double hybrid. Each species has the spin that is lowest in ωB97M-V, unless all three other functionals put another lower. PBE0, and r²SCAN more so, tend to spread a hole or an extra electron too widely, which makes such ions too stable. An anion counts only if it holds its electron, in ωB97M-V and at its own structure, since the energy of one that doesn't depends on the basis.", "CCSD(T)": "On BHandHLYP's determinant of the same state, in x2c-QZVPPall with diffuse s to f functions (on H, x2c-TZVPPall with diffuse s and p). The empty orbitals are cut to the natural ones with fillings over about 10⁻⁴, and MP2 adds the rest. The valence is correlated, with the outer core of groups 1 to 12 and the filled d shell of groups 13 and 14. It isn't extrapolated to a complete basis.", "shared_terms": "Every method's value includes the same spin–orbit shift, from two-component X2C with Boettger's screening, in a split-valence basis, with 30% exact and 70% non-collinear Slater exchange, whose spin part is scaled where a transition metal's spin would otherwise change. In tests that scaling itself lowered a state by up to 0.14 eV (2% of an ionisation energy), and which states had it isn't recorded. The shift can also miss much of a degenerate level's lowering, which matters most in small radicals of heavy metals. Adiabatic values and thresholds are for 0 K, with the same unscaled zero-point energies. Vertical ones have none. An affinity is positive where the anion lies below the neutral.", "neutrals_whose_search_was_refined_in_PBE0-D3(BJ)_in_dft": ["IrCl(PF3)", "IrCl", "PF3"]}, "checks_against_measurements": ["On 24 measured vertical ionisation energies of transition metals' compounds (d⁰ and d¹⁰ halides and oxides, metallocenes and two carbonyls), ωB97M-V is off by a mean of 0.22 eV (2.3%), which passes the limit of 5% that was set beforehand, as do its trends. It had no case like this one, so this counts as unchecked.", "On 23 measured adiabatic ionisation energies of transition metals' compounds (small oxides, carbonyls, Cp compounds and three monofluorides), ωB97M-V is off by a mean of 0.22 eV (2.9%), which passes the limit of 5% that was set beforehand, as do its trends. It had no case like this one, so this counts as unchecked.", "On 36 measured adiabatic electron affinities of transition metals' compounds (mostly oxides and carbonyls, with only two halides), ωB97M-V is off by a mean of 0.20 eV (9.8%), which passes the limit of 12% that was set beforehand, as do its trends. It had no case like this one, so this counts as unchecked.", "On 14 measured vertical detachment energies (two thirds of them of metal halides' closed-shell anions), ωB97M-V is off by a mean of 0.13 eV (2.7%), but that is too few to judge. It gave no value for 1 more. Its mean signed error is -2.0%, and its largest is 0.22 eV. Its differences between related molecules are 17% off, and 5 of the 5 that are clearly not zero have the right sign. The other methods' mean errors are PBE0-D3(BJ) 11.1% on 14, r²SCAN-D4 15.0% on 14, B2GP-PLYP-D3(BJ) 5.4% on 14, CCSD(T) 1.2% on 14.", "On 16 measured thresholds of dissociative ionisation (of halomethanes, three hydrides and three carbonyls), ωB97M-V is off by a mean of 0.25 eV (2.1%), which passes the limit of 3% that was set beforehand, as do its trends. It had no case like this one, so this counts as unchecked.", "Vertical affinities and the other thresholds have no check of their own."], "check_of_the_search": "120 of these molecules, of up to 25 atoms, were drawn at random and calculated again from other starts, with twice the search. Of 63 main-group ones, 59 kept their ionisation energies and adiabatic affinity within 0.05 eV (about 0.5% of an ionisation energy), and in 1 a value changed by over 0.2 eV or only one search found the ion. Of 57 with a transition metal, 54 kept their ionisation energies and adiabatic affinity within 0.05 eV (about 0.5% of an ionisation energy), and in none a value changed by over 0.2 eV or only one search found the ion.", "check_in_a_second_code": "Psi4 1.11 repeated ωB97M-V's single points for 56 small molecules drawn at random, from its own first guess and with no search for the electronic state. Of 99 adiabatic ionisation energies and affinities, 88 agree within 0.02 eV (about 0.2% of an ionisation energy, or 1% of an affinity), and 9 differ by over 0.1 eV. In 8 of those Psi4's total energies are the higher, as they would be if it stopped in a higher state. The median difference is 0.3 meV. ", "doubts": ["Some of these results are doubtful; see the notes after them."], "ionisation": {"vertical_ionisation_energy": {"eV": {"ωB97M-V": 9.77, "PBE0-D3(BJ)": 9.66, "r²SCAN-D4": 9.57, "B2GP-PLYP-D3(BJ)": 9.8, "CCSD(T)": 9.85}, "agreement": "They agree on its sign, and span 0.28 eV (3% of ωB97M-V's).", "of_which_eV": {"spin–orbit": -0.14}}, "adiabatic_ionisation_energy": {"eV": {"ωB97M-V": 8.84, "PBE0-D3(BJ)": 8.79, "r²SCAN-D4": 8.67, "B2GP-PLYP-D3(BJ)": 8.79, "CCSD(T)": 8.77}, "agreement": "They agree on its sign, and span 0.17 eV (2% of ωB97M-V's).", "of_which_eV": {"zero-point": 0.03, "spin–orbit": 0.09}}, "the_ion's_relaxation_from_the_neutral's_structure_in_ωB97M-V_eV": -1.2, "the_orbital_that_is_emptied_in_ωB97M-V": {"percent_on": {"Ir 5d": 52, "Cl 3p": 41}, "rms_radius_Å": 1.7, "without_that_electron_it_is_a": "quartet"}}, "attachment": {"vertical_electron_affinity": {"eV": {"ωB97M-V": 3.04, "PBE0-D3(BJ)": 2.99, "r²SCAN-D4": 3.03, "B2GP-PLYP-D3(BJ)": 3.29, "CCSD(T)": 3.24}, "agreement": "They agree on its sign, and span 0.30 eV (10% of ωB97M-V's).", "of_which_eV": {"spin–orbit": -0.07}}, "adiabatic_electron_affinity": {"eV": {"ωB97M-V": 3.33, "PBE0-D3(BJ)": 3.27, "r²SCAN-D4": 3.34, "B2GP-PLYP-D3(BJ)": 3.57, "CCSD(T)": 3.51}, "agreement": "They agree on its sign, and span 0.30 eV (9% of ωB97M-V's).", "of_which_eV": {"zero-point": 0.01, "spin–orbit": -0.05}}, "anion's_vertical_detachment_energy": {"eV": {"ωB97M-V": 3.61, "PBE0-D3(BJ)": 3.54, "r²SCAN-D4": 3.56, "B2GP-PLYP-D3(BJ)": 3.84, "CCSD(T)": 3.79}, "agreement": "They agree on its sign, and span 0.30 eV (8% of ωB97M-V's).", "of_which_eV": {"spin–orbit": -0.05}}, "the_ion's_relaxation_from_the_neutral's_structure_in_ωB97M-V_eV": -0.27, "the_extra_electron's_orbital_in_the_relaxed_anion_in_ωB97M-V": {"percent_on": {"Ir 5d": 52, "Ir 6s": 43}, "rms_radius_Å": 1.5, "without_that_electron_it_is_a": "triplet"}}, "breaking": {"a_threshold_is": "The least energy that an electron has to bring, for two parts at rest in their lowest forms. An ion can appear later than that, since no barrier or rate of breaking is calculated, and attachment happens only at the molecule's resonances, which aren't calculated either. A negative threshold means that the step gives out energy. To break a bond into neutrals or an ion pair, an electron usually has to excite the molecule first, which can take several eV more than the energy given. Only the breaks that are listed were calculated, and another, such as one within a ligand or the loss of H2 or HX, may need less.", "breaks": [{"parts": [{"species": "Ir(PF3)", "name": "(trifluorophosphine)iridium", "spins": {"Ir(PF3)": "doublet", "Ir(PF3)⁺": "triplet", "Ir(PF3)⁻": "singlet"}, "in_ωB97M-V_eV": {"adiabatic ionisation energy": 8.2, "adiabatic electron affinity": 0.94}}, {"species": "Cl", "name": "chlorine atom", "spins": {"Cl": "doublet", "Cl⁺": "triplet", "Cl⁻": "singlet"}, "in_ωB97M-V_eV": {"adiabatic ionisation energy": 12.99, "adiabatic electron affinity": 3.59}}], "thresholds": [{"bond dissociation energy at 0 K": "IrCl(PF3) → Ir(PF3) + Cl", "eV": {"ωB97M-V": 3.44, "PBE0-D3(BJ)": 3.47, "r²SCAN-D4": 3.5, "B2GP-PLYP-D3(BJ)": 3.21, "CCSD(T)": 3.22}, "agreement": "They agree on its sign, and span 0.29 eV (8% of ωB97M-V's).", "of_which_eV": {"zero-point": -0.03, "spin–orbit": 0.04}}, {"dissociative ionisation": "e⁻ + IrCl(PF3) → Ir(PF3)⁺ + Cl + 2 e⁻", "eV": {"ωB97M-V": 11.64, "PBE0-D3(BJ)": 11.7, "r²SCAN-D4": 11.8, "B2GP-PLYP-D3(BJ)": 11.66, "CCSD(T)": 11.62}, "agreement": "They agree on its sign, and span 0.18 eV (2% of ωB97M-V's).", "of_which_eV": {"zero-point": -0.01, "spin–orbit": 0.01}, "dissociation_energy_of_IrCl(PF3)⁺_into_these_in_ωB97M-V_eV": 2.8}, {"dissociative ionisation": "e⁻ + IrCl(PF3) → Ir(PF3) + Cl⁺ + 2 e⁻", "eV": {"ωB97M-V": 16.43, "PBE0-D3(BJ)": 16.45, "r²SCAN-D4": 16.52, "B2GP-PLYP-D3(BJ)": 16.1, "CCSD(T)": 16.12}, "agreement": "They agree on its sign, and span 0.42 eV (3% of ωB97M-V's).", "of_which_eV": {"zero-point": -0.03, "spin–orbit": 0.07}, "dissociation_energy_of_IrCl(PF3)⁺_into_these_in_ωB97M-V_eV": 7.59}, {"dissociative attachment": "e⁻ + IrCl(PF3) → Ir(PF3)⁻ + Cl", "eV": {"ωB97M-V": 2.5, "PBE0-D3(BJ)": 2.32, "r²SCAN-D4": 2.26, "B2GP-PLYP-D3(BJ)": 1.78, "CCSD(T)": 1.8}, "agreement": "They agree on its sign, and span 0.72 eV (29% of ωB97M-V's).", "of_which_eV": {"zero-point": -0.05, "spin–orbit": 0.36}, "dissociation_energy_of_IrCl(PF3)⁻_into_these_in_ωB97M-V_eV": 5.84}, {"dissociative attachment": "e⁻ + IrCl(PF3) → Ir(PF3) + Cl⁻", "eV": {"ωB97M-V": -0.14, "PBE0-D3(BJ)": -0.05, "r²SCAN-D4": -0.07, "B2GP-PLYP-D3(BJ)": -0.29, "CCSD(T)": -0.3}, "agreement": "They leave its sign open, as one is within 0.05 eV of zero, and span 0.25 eV (179% of ωB97M-V's).", "of_which_eV": {"zero-point": -0.03, "spin–orbit": 0.08}, "dissociation_energy_of_IrCl(PF3)⁻_into_these_in_ωB97M-V_eV": 3.19}, {"ion pair": "e⁻ + IrCl(PF3) → Ir(PF3)⁺ + Cl⁻ + e⁻", "eV": {"ωB97M-V": 8.05, "PBE0-D3(BJ)": 8.18, "r²SCAN-D4": 8.23, "B2GP-PLYP-D3(BJ)": 8.15, "CCSD(T)": 8.09}, "agreement": "They agree on its sign, and span 0.18 eV (2% of ωB97M-V's).", "of_which_eV": {"zero-point": -0.01, "spin–orbit": 0.05}}]}, {"parts": [{"species": "IrCl", "name": "iridium monochloride", "spins": {"IrCl": "triplet", "IrCl⁺": "quartet", "IrCl⁻": "quartet"}, "in_ωB97M-V_eV": {"adiabatic ionisation energy": 9.02, "adiabatic electron affinity": 1.75}}, {"species": "PF3", "name": "phosphorus trifluoride", "spins": {"PF3": "singlet", "PF3⁺": "doublet", "PF3⁻": "doublet"}, "in_ωB97M-V_eV": {"adiabatic ionisation energy": 11.4, "adiabatic electron affinity": -0.36}}], "thresholds": [{"bond dissociation energy at 0 K": "IrCl(PF3) → IrCl + PF3", "eV": {"ωB97M-V": 2.24, "PBE0-D3(BJ)": 2.55, "r²SCAN-D4": 2.61, "B2GP-PLYP-D3(BJ)": 2.54, "CCSD(T)": 2.44}, "agreement": "They agree on its sign, and span 0.37 eV (17% of ωB97M-V's).", "of_which_eV": {"zero-point": -0.06, "spin–orbit": -0.26}}, {"dissociative ionisation": "e⁻ + IrCl(PF3) → IrCl⁺ + PF3 + 2 e⁻", "eV": {"ωB97M-V": 11.27, "PBE0-D3(BJ)": 11.51, "r²SCAN-D4": 11.66, "B2GP-PLYP-D3(BJ)": 11.63, "CCSD(T)": 11.46}, "agreement": "They agree on its sign, and span 0.39 eV (3% of ωB97M-V's).", "of_which_eV": {"zero-point": -0.05, "spin–orbit": -0.29}, "dissociation_energy_of_IrCl(PF3)⁺_into_these_in_ωB97M-V_eV": 2.43}, {"dissociative ionisation": "e⁻ + IrCl(PF3) → IrCl + PF3⁺ + 2 e⁻", "eV": {"ωB97M-V": 13.64, "PBE0-D3(BJ)": 13.73, "r²SCAN-D4": 13.64, "B2GP-PLYP-D3(BJ)": 13.79, "CCSD(T)": 13.77}, "agreement": "They agree on its sign, and span 0.15 eV (1% of ωB97M-V's).", "of_which_eV": {"zero-point": -0.03, "spin–orbit": -0.26}, "dissociation_energy_of_IrCl(PF3)⁺_into_these_in_ωB97M-V_eV": 4.81}, {"dissociative attachment": "e⁻ + IrCl(PF3) → IrCl⁻ + PF3", "eV": {"ωB97M-V": 0.49, "PBE0-D3(BJ)": 0.71, "r²SCAN-D4": 0.67, "B2GP-PLYP-D3(BJ)": 0.67, "CCSD(T)": 0.44}, "agreement": "They agree on its sign, and span 0.27 eV (55% of ωB97M-V's).", "of_which_eV": {"zero-point": -0.07, "spin–orbit": -0.1}, "dissociation_energy_of_IrCl(PF3)⁻_into_these_in_ωB97M-V_eV": 3.82}, {"dissociative attachment": "e⁻ + IrCl(PF3) → IrCl + PF3⁻", "eV": {"ωB97M-V": 2.61, "PBE0-D3(BJ)": 2.75, "r²SCAN-D4": 2.78, "B2GP-PLYP-D3(BJ)": 2.88, "CCSD(T)": 2.88}, "agreement": "They agree on its sign, and span 0.27 eV (10% of ωB97M-V's).", "of_which_eV": {"zero-point": -0.14, "spin–orbit": -0.26}, "dissociation_energy_of_IrCl(PF3)⁻_into_these_in_ωB97M-V_eV": 5.94}, {"ion pair": "e⁻ + IrCl(PF3) → IrCl⁺ + PF3⁻ + e⁻", "eV": {"ωB97M-V": 11.63, "PBE0-D3(BJ)": 11.72, "r²SCAN-D4": 11.83, "B2GP-PLYP-D3(BJ)": 11.98, "CCSD(T)": 11.91}, "agreement": "They agree on its sign, and span 0.35 eV (3% of ωB97M-V's).", "of_which_eV": {"zero-point": -0.14, "spin–orbit": -0.29}}]}], "notes": ["In ωB97M-V the lowest dissociative ionisation here is e⁻ + IrCl(PF3) → IrCl⁺ + PF3 + 2 e⁻, at 11.27 eV. It's the lowest in the other methods too.", "In ωB97M-V the lowest dissociative attachment here is e⁻ + IrCl(PF3) → Ir(PF3) + Cl⁻, at -0.14 eV. It's the lowest in the other methods too."]}, "structures": [{"species": "IrCl(PF3)", "spin": "triplet", "⟨S²⟩_in_ωB97M-V": 2.0, "spins_relaxed": ["singlet", "triplet"], "electronic_energies_of_other_low_spins_over_this_one_eV": {"singlet": {"ωB97M-V": 0.28, "PBE0-D3(BJ)": 0.21, "r²SCAN-D4": 0.09, "B2GP-PLYP-D3(BJ)": 0.14, "note": "This is a mixture of spins (⟨S²⟩ is 0.21 in ωB97M-V), so the pure singlet's gap may differ much."}}, "in_ωB97X-D3(BJ)": {"parts": [{"part": "Ir", "count": 1, "Hirshfeld_charge_e": 0.23, "Hirshfeld_spin": 1.95}, {"part": "Cl", "count": 1, "distances_Å": {"Ir–Cl": 2.286}, "Hirshfeld_charge_e": -0.3, "Hirshfeld_spin": 0.02}, {"part": "PF3", "count": 1, "distances_Å": {"Ir–P": 2.16}, "Hirshfeld_charge_e": 0.07, "Hirshfeld_spin": 0.03}], "angles_degrees": {"Cl–Ir–P": [178]}, "zero_point_energy_eV": 0.318, "harmonic_wavenumbers_cm⁻¹": "14i 44 187 210 267 370 374 376 547 908 912 930", "atoms_Å": "Ir 0.000 0.000 0.000; Cl -2.095 -0.139 0.904; F 3.154 -0.618 -0.023; P 2.005 0.095 -0.797; F 2.286 -0.490 -2.214; F 2.682 1.487 -0.985"}}, {"species": "IrCl(PF3)⁺", "spin": "doublet", "⟨S²⟩_in_ωB97M-V": 0.76, "spins_relaxed": ["doublet", "quartet"], "starts_relaxed": {"by the learned potential": 36, "by DFT": 9}, "in_ωB97X-D3(BJ)": {"parts": [{"part": "Ir", "count": 1, "Hirshfeld_charge_e": 0.47, "Hirshfeld_spin": 0.83}, {"part": "Cl", "count": 1, "distances_Å": {"Ir–Cl": 2.136}, "Hirshfeld_charge_e": 0.08, "Hirshfeld_spin": 0.18}, {"part": "PF3", "count": 1, "distances_Å": {"Ir–P": 2.131}, "Hirshfeld_charge_e": 0.44, "Hirshfeld_spin": -0.01}], "angles_degrees": {"Cl–Ir–P": [93]}, "zero_point_energy_eV": 0.35, "harmonic_wavenumbers_cm⁻¹": "28 99 212 213 278 371 386 459 558 970 1034 1041", "atoms_Å": "Ir 0.000 0.000 0.000; Cl -0.714 0.793 1.851; F 2.706 0.578 1.411; P 1.884 0.978 0.196; F 2.829 0.732 -0.978; F 1.827 2.493 0.304"}}, {"species": "IrCl(PF3)⁻", "spin": "doublet", "⟨S²⟩_in_ωB97M-V": 0.76, "spins_relaxed": ["doublet", "quartet"], "starts_relaxed": {"by the learned potential": 22, "by DFT": 6}, "in_ωB97X-D3(BJ)": {"parts": [{"part": "Ir", "count": 1, "Hirshfeld_charge_e": -0.27, "Hirshfeld_spin": 1.02}, {"part": "Cl", "count": 1, "distances_Å": {"Ir–Cl": 2.333}, "Hirshfeld_charge_e": -0.43, "Hirshfeld_spin": 0.01}, {"part": "PF3", "count": 1, "distances_Å": {"Ir–P": 2.06}, "Hirshfeld_charge_e": -0.3, "Hirshfeld_spin": -0.03}], "angles_degrees": {"Cl–Ir–P": [179]}, "zero_point_energy_eV": 0.304, "harmonic_wavenumbers_cm⁻¹": "39 55 218 245 299 325 356 386 562 768 774 876", "atoms_Å": "Ir 0.000 0.000 0.000; Cl -2.165 -0.131 0.857; F 3.172 -0.543 -0.033; P 1.907 0.104 -0.771; F 2.290 -0.509 -2.200; F 2.646 1.497 -1.051"}}], "notes_on_the_results": {"doubts": ["ωB97M-V is 0.70 eV from CCSD(T) for e⁻ + IrCl(PF3) → Ir(PF3)⁻ + Cl, so the main value is unsure.", "The spin–orbit shift, which is only rough for a transition metal's ions, is 0.36 eV for e⁻ + IrCl(PF3) → Ir(PF3)⁻ + Cl.", "The triplet of Ir(PF3)⁻ lies too close to its singlet to be sure of its spin.", "The doublet of IrCl⁻ lies too close to its quartet to be sure of its spin.", "The lowest state of IrCl(PF3)⁺ at the neutral's structure differs from the neutral's by more than one electron's orbital, so a spectrum's first strong band may be another's."]}, "run_times": ["ωB97X-D3(BJ) relaxations of a neutral species, with its vibrations, and its single points in four functionals and with spin–orbit coupling, and its ions at that structure, its Hartree–Fock orbitals and its dipole in small fields, in PySCF, 2 runs (5 to 6 atoms): 839 to 1,409 s each on 8 vCPUs (AMD EPYC).", "CCSD(T) in a quadruple-zeta basis, in PySCF, 6 runs (6 atoms): 1,380 to 2,405 s each on 32 vCPUs (AMD EPYC, Intel Xeon).", "search over the ions' shapes, conformers and spins, with the learned potential OrbMol-v2, 3 runs (4 to 6 atoms): 16 to 25 s each on 4 vCPUs (AMD EPYC, Intel Xeon).", "ωB97X-D3(BJ) relaxations of a cation, with its vibrations, and its single points in four functionals and with spin–orbit coupling, in PySCF, 2 runs (5 to 6 atoms): 427 to 1,121 s each on 8 vCPUs (AMD EPYC, Intel Xeon).", "ωB97X-D3(BJ) relaxations of an anion, with its vibrations, and its single points in four functionals and with spin–orbit coupling, in PySCF, 2 runs (5 to 6 atoms): 881 to 1,073 s each on 8 vCPUs (AMD EPYC).", "search over shapes, conformers and spins, with the learned potential OrbMol-v2 (5 atoms): 20 s on 4 vCPUs (AMD EPYC).", "CCSD(T) in a quadruple-zeta basis, in PySCF, 6 runs (5 atoms): 305 to 1,750 s each on 16 vCPUs (AMD EPYC, Intel Xeon).", "ωB97X-D3(BJ) relaxations of a neutral species, with its vibrations, and its single points in four functionals and with spin–orbit coupling, and its ions at that structure, its Hartree–Fock orbitals and its dipole in small fields, in PySCF, 3 runs (1 to 4 atoms): 20 to 523 s each on 4 vCPUs (AMD EPYC, Intel Xeon).", "CCSD(T) in a quadruple-zeta basis, in PySCF, 3 runs (1 atoms): 6 to 10 s each on 4 vCPUs (AMD EPYC).", "ωB97X-D3(BJ) relaxations of a cation, with its vibrations, and its single points in four functionals and with spin–orbit coupling, in PySCF, 3 runs (1 to 4 atoms): 14 to 319 s each on 4 vCPUs (AMD EPYC).", "ωB97X-D3(BJ) relaxations of an anion, with its vibrations, and its single points in four functionals and with spin–orbit coupling, in PySCF, 3 runs (1 to 4 atoms): 13 to 299 s each on 4 vCPUs (AMD EPYC).", "CCSD(T) in a quadruple-zeta basis, in PySCF, 6 runs (2 to 4 atoms): 95 to 381 s each on 8 vCPUs (AMD EPYC, Intel Xeon)."]}